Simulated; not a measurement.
{"formula": "C6H10N4O8S2Zn", "space_group": "P-1", "property": "effective masses", "method": {"name": "r²SCAN+rVV10 without spin–orbit coupling or phonons, as the bare bands' conductivity masses, averaged over each edge's carriers at 300 K", "program": "The DFT code and BoltzTraP2 26.3.1"}, "notes": ["A carrier's mass is the harmonic mean over directions.", "The distance to the next band is the least at one k-point, among the states within 0.1 eV of the edge.", "Values are capped at 50 mₑ. A heavier mass is only rough, and the interpolation's noise can make it far too light.", "Coordinates of k are in the reciprocal axes of the conventional cell.", "The remaining notes are on the crystal's structure and ground state.", "The gap in r²SCAN+rVV10 is typically 20 to 30% too narrow, by our tests."], "caution": "Some of these results are doubtful; see the notes after them.", "structure": {"cell": {"a": 7.04, "b": 7.286, "c": 7.344, "alpha": 61.26, "beta": 67.01, "gamma": 71.6}, "sites": [["Zn", "1a", 0, 0, 0], ["C", "2i", 0.1872, 0.8226, 0.6466], ["C", "2i", 0.2852, 0.8785, 0.4246], ["C", "2i", 0.3196, 0.085, 0.341], ["O", "2i", 0.0502, 0.3111, 0.8734], ["O", "2i", 0.194, 0.5762, 0.4044], ["O", "2i", 0.2922, 0.8866, 0.0702], ["O", "2i", 0.444, 0.3674, 0.7607], ["N", "2i", 0.1631, 0.9837, 0.6958], ["N", "2i", 0.2461, 0.1402, 0.5082], ["H", "2i", -0.0037, 0.3979, 0.7488], ["H", "2i", 0.1323, 0.6773, 0.7713], ["H", "2i", 0.198, 0.3256, 0.827], ["H", "2i", 0.2405, 0.2861, 0.4995], ["H", "2i", 0.3901, 0.1909, 0.1781], ["S", "2i", 0.338, 0.7318, 0.2756]], "relaxed_in": "r²SCAN+rVV10", "starting_structure": "a measured one from the Crystallography Open Database"}, "values": {"electron_mass_mₑ": 7.4, "electron_masses_by_direction_mₑ": {"at 13° from [10−1]": 3.9, "at 19° from a": 7.2, "normal to the ac plane": "over 50"}, "electron_density_of_states_mass_mₑ": 9.9, "effective_density_of_conduction_states_at_300_K_per_cm3": 7.8e+20, "conduction_bottom_at": "near k = (0.46, 0.21, −0.02)", "distance_to_the_next_conduction_band_eV": 0.12, "hole_mass_mₑ": 19, "hole_masses_by_direction_mₑ": {"at 23° from [1−1−1]": 13, "at 11° from a": 17, "at 12° from the normal to the ab plane": 36}, "hole_density_of_states_mass_mₑ": 17, "effective_density_of_valence_states_at_300_K_per_cm3": 1.8e+21, "valence_top_at": "near k = (0.4, 0.45, 0.24)", "distance_to_the_next_valence_band_eV": 0.09}, "ground_state": {"method": "r²SCAN+rVV10", "program": "dft", "energy_above_hull_meV_per_atom": 205, "magnetic_order": "none"}, "notes_on_the_results": {"notes": ["Electrons, whose edge lies at a point near k = (0.46, 0.21, −0.02): 3.87 mₑ at 13° from [10−1], 7.23 at 19° from a and 170 normal to the ac plane, with a harmonic mean of 7.45. Their density-of-states mass, with all bands and valleys, is 9.88 mₑ. At the edge's own wavevector, the next band lies 0.38 eV higher. Among the states within 0.1 eV of the edge, that vertical distance falls to about 0.12 eV.", "HSE06 puts the conduction bottom at zone-boundary point k = (0.5, 0.5, 0), so the electrons' masses may differ from these.", "HSE06 puts the valence top near k = (0.14, 0.34, 0.18), so the holes' masses may differ from these."], "on_the_method": {"known_error": "We have no test on bands as narrow as its electrons' and holes', whose masses depend strongly on the functional, and whose real carriers often hop as small polarons."}}, "run_times": {"this_property": ["r²SCAN+rVV10 single point with band energies, 5 runs (31 atoms, 36 k-points): from 6 s (bands at 2 k-points) to 21 s (bands at 315 k-points) on 16 vCPUs (AMD EPYC), summing to 75 s.", "BoltzTraP2, band interpolation and Boltzmann transport (31 atoms, 7 bands, 381 irreducible k-points): 3 s on 4 vCPUs (Intel Xeon).", "Together these used 20 vCPU-minutes."]}}